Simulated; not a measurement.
{"formula": "Ti4Ta2Zn3C3", "space_group": "C2/c", "property": "electric field gradients and quadrupole couplings", "method": {"name": "r²SCAN", "program": "dft", "known_error": "In our tests on 74 crystals, 83 quadrupole couplings of various elements lay typically 10% from the measured ones, and within 25% four times in five, though small ones can be far off."}, "notes": ["The gradients are for atoms at rest. Vzz is the tensor's principal value of largest size. A coupling is the size of eQVzz/h, for the isotope's tabulated quadrupole moment Q (Stone, IAEA, INDC(NDS)-0833, 2021). A site's number counts its element's sites in the structure's order.", "Spin–orbit coupling is left out, which can move the gradients at and beside Ta. In our tests it moved some heavy elements' by next to nothing, and Bi's in Bi₂Se₃ by over half."], "caution": "Some of these results are doubtful; see the notes after them.", "structure": {"cell": {"a": 9.227, "b": 5.326, "c": 13.934, "beta": 102.74}, "sites": [["Ti", "8f", 0.1116, 0.0811, 0.0853], ["Ti", "8f", 0.2206, 0.0846, 0.4147], ["Ta", "8f", 0.0556, 0.4156, 0.9134], ["Zn", "4e", 0, 0.9084, 0.25], ["Zn", "8f", 0.1621, 0.4211, 0.2493], ["C", "4c", 0.25, 0.25, 0], ["C", "8f", 0.0837, 0.2486, 0.5]], "relaxed_in": "r²SCAN", "starting_structure": "a calculated one from the Open Quantum Materials Database"}, "values": {"sites": {"Ti1": {"Vzz_1e21_V_per_m2": 2.82, "asymmetry": 0.08, "isotope": "49Ti", "quadrupole_coupling_size_MHz": 16.9, "highest_NQR_line_MHz": 3.61}, "Ti2": {"Vzz_1e21_V_per_m2": 2.85, "asymmetry": 0.1, "isotope": "49Ti", "quadrupole_coupling_size_MHz": 17.0, "highest_NQR_line_MHz": 3.64}, "Ta": {"Vzz_1e21_V_per_m2": 10.6, "asymmetry": 0.1, "isotope": "181Ta", "quadrupole_coupling_size_MHz": 809, "highest_NQR_line_MHz": 173}, "Zn1": {"Vzz_1e21_V_per_m2": -10.4, "asymmetry": 0.23, "Vzz_axis": "at 38° to its shortest bond (to Ta)", "isotope": "67Zn", "quadrupole_coupling_size_MHz": 30.7, "highest_NQR_line_MHz": 9.1}, "Zn2": {"Vzz_1e21_V_per_m2": -10.3, "asymmetry": 0.22, "Vzz_axis": "at 38° to its shortest bond (to Ta)", "isotope": "67Zn", "quadrupole_coupling_size_MHz": 30.4, "highest_NQR_line_MHz": 9.05}, "C1": {"Vzz_1e21_V_per_m2": -0.45, "asymmetry": 0.47}, "C2": {"Vzz_1e21_V_per_m2": 0.23, "asymmetry": 0.27}}}, "ground_state": {"method": "r²SCAN", "program": "dft", "energy_above_hull_meV_per_atom": 75, "magnetic_order": "none"}, "notes_on_the_results": {"notes": ["At Ti1, Ti2, Ta, C1 and C2, a coarser mesh of k-points may change the gradient by up to a quarter, or by 0.04 × 10²¹ V/m² where it is small."]}, "run_times": {"this_property": ["r²SCAN single point with electric field gradients, 2 runs (24 atoms): 14 s (288 k-points) and 28 s (576 k-points) on 16 vCPUs (AMD EPYC)."]}}